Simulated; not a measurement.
{"subject": "Diffusion of one Co adatom on one layer of pseudomorphic Mo on Ru(0001)", "series": ["Adatoms on one layer of pseudomorphic Mo on Ru(0001), in which the adatom changes", "Co adatoms on Ru(0001), with a pseudomorphic cap beneath them, in which the cap changes"], "substrate": "The cell has Mo₁₆Ru₄₈ and one adatom, in 10.79 × 10.79 Å at 60°, and is 21.9 Å high. It was cut from the hcp crystal (a = 2.697 Å in r²SCAN+rVV10, and r²SCAN+rVV10's c/a of 1.577), with close-packed rows along x, and its lowest 32 atoms are held. The added element's arrangement is a chosen model, begun on the sites that continue the metal's own stacking, and wasn't compared with others, such as mixed, clustered or misfitted ones. The clean slab was relaxed in each semilocal method, also from one random shake, which found nothing lower by over 0.02 eV. No other reconstruction was tried, whatever the real face does.", "method": {"r²SCAN+rVV10": "Plane-wave PAW in the DFT code, with a cutoff of 510 eV (the middle of a smooth one), 3 × 3 k-points centred on Γ, Gaussian smearing of 0.15 eV extrapolated to zero, and a dipole correction. Spin is collinear, with a free moment. Each site and saddle is converged to 0.03 eV/Å on DFT's own forces, and each saddle's DFT curvature along its path is negative or nearly zero, unless a doubt says otherwise. Forces had an SCF tolerance of 1e-6 eV an atom, which is looser than the default. Each energy had the default, and the program's search for lower electronic states.", "PBEsol": "Converged in the same way at its own lattice constant (-0.2%), with a cutoff of 420 eV. Its points began at r²SCAN+rVV10's, and it had no search of its own for other sites or paths.", "RPBE": "Converged in the same way at its own lattice constant (+1.4%), with a cutoff of 420 eV. Its points began at r²SCAN+rVV10's, and it had no search of its own for other sites or paths.", "search": "The learned potential PET-OMat-S v1.0.0, corrected to this case's 13 r²SCAN+rVV10 points, proposed the structures. From 6 unlike places it found 1 site and traced 1 path between sites, and 1 exchange with one surface atom, of which DFT followed the lowest if it came within about 0.6 eV of the hops. Every energy here is DFT's, but which sites a saddle joins, and the stability of each point in other directions, rest on that corrected potential. An exchange that DFT didn't follow can still end far below the adatom's lowest site.", "left_out": "The energies have no zero-point or thermal part, and no spin–orbit coupling. The cell is neutral, and the surface has no defects but those named."}, "known_errors": ["No measurement on a strained, capped, alloyed or partly covered metal was compared. Against 87 measured barriers on flat faces, mostly of metals, r²SCAN+rVV10's median error is 26% (0.08 eV), more often too high than too low, which misses our mark of 20%. Between cases that share an adatom or a substrate and differ by over 0.1 eV, it has the right order in 169 of 186 pairs, with a mean error of 47% of the mean difference. The measurements have errors too, and those of different laboratories sometimes differ severalfold. On the 67 that all three have, the median errors are 25% in r²SCAN+rVV10, 26% in PBEsol and 19% in RPBE.", "Against 26 measured adsorption energies of metal atoms, nearly all on metals, r²SCAN+rVV10's median error is 26% (0.53 eV; always guessing the measured median gives 15%), and it binds too strongly in 21. That misses our mark of 10%.", "A harder search from other starts, begun on another potential, was made for 24 random cases of this sort. It changed none of 31 barriers by over 0.03 eV, and 2 more had a value in only one of the searches. Rearranged structures are only met by chance, and it met one over 0.1 eV below the usual search's lowest in 1 of those cases. In one its lowest site was 1.6 eV (20%) higher.", "In 15 random cases on flat metals, two more layers with a finer k-mesh and more vacuum changed barriers by a mean of 0.01 eV (2% of their mean size) and at most 0.03 eV, and adsorption energies by a mean of 0.04 eV (1% or less of their mean size) and at most 0.14 eV. In 1 case the larger cell gave no barrier. In one more the two cells' lowest sites were unlike structures, 2.8 eV apart.", "In 11 random cases on flat metals, a wider cell changed barriers by a mean of 0.01 eV (3% of their mean size) and at most 0.07 eV, and adsorption energies by a mean of 0.04 eV (1% of their mean size) and at most 0.11 eV. In one more the two cells' lowest sites were unlike structures, 1.1 eV apart."], "meanings": "An adsorption energy is from the clean slab and the free atom, and is negative where the atom binds. A barrier for hopping is the highest saddle on the lowest route that was found from the adatom's lowest site to a copy of it, less that site's energy. A structure counts as rearranged, and not as a site, if an atom of the slab has left its place, or if the adatom lies over 2 Å below where it would touch the slab from above (by covalent radii).", "energies_eV": {"barrier for hopping, in the easiest direction": {"r²SCAN+rVV10": 0.136, "PBEsol": 0.314, "RPBE": 0.227}, "adsorption energy": {"r²SCAN+rVV10": -4.38, "PBEsol": -5.274, "RPBE": -4.006}}, "agreement_between_methods": ["The barrier for hopping spans 0.178 eV among these 3 methods, or 79% of their mean size.", "The adsorption energy spans 1.268 eV among these 3 methods, or 28% of their mean size.", "They agree on the sign of each energy that more than one of them gives."], "rates_per_second": {"about": "At 25, 100, 250 and 400 °C, for crossing one copy of that saddle from the site that its barrier counts from, by transition-state theory with no tunnelling or recrossing. Every method takes r²SCAN+rVV10's prefactors, which treat the adatom alone, on a held slab, as a quantum harmonic oscillator. The prefactors haven't been checked against measurements, and an error of 0.1 eV in a barrier changes a rate 49-fold at 25 °C and 5.6-fold at 400 °C.", "hopping, in the easiest direction": {"prefactor": "3.5e12, 3.5e12, 3.5e12, 3.5e12 (from vibrations of 2.9, 2.9 and 5.7 THz at the site, and 2.4 and 5.7 THz across the saddle)", "note": "The barrier is under 3 kT from 400 °C in r²SCAN+rVV10. The motion is then no longer by separate hops, and the rate is only a scale.", "r²SCAN+rVV10": "1.8e10, 5.1e10, 1.7e11, 3.3e11", "PBEsol": "1.7e7, 2.0e8, 3.3e9, 1.6e10", "RPBE": "5.1e8, 3.0e9, 2.3e10, 7.0e10", "fastest_over_slowest": "1.0e3, 2.5e2, 52, 22"}}, "routes_in_r²SCAN+rVV10": {"barrier for hopping, in the easiest direction": "Routes of this height span the whole plane. On the corrected potential one of them has 1 move, of 2.7 Å, and advances by (2.7, 0.0) Å."}, "sites_and_saddles_in_r²SCAN+rVV10": {"lowest site": {"place": "an hcp hollow (above an atom of the second layer)", "nearest_neighbours_A": "2 Mo at 2.45, 1 Mo at 2.46", "height_over_the_clean_slab's_outermost_atom_A": 1.87, "most_displaced_atom_of_the_slab": "Mo, by 0.05 Å", "adatom's_Bader_charge_e": -0.17, "adatom's_Hirshfeld_moment_muB": 2.03, "cell's_moment_muB": 1.79, "change_in_the_work_function_eV": -0.36, "atoms_around_the_adatom_A": "Co 0.00 0.00 0.00; Mo 1.39 -0.80 -1.86; Mo -1.39 -0.80 -1.86; Mo 0.00 1.61 -1.86; Mo 0.00 -3.07 -1.83; Mo 2.66 1.54 -1.83; Mo -2.67 1.54 -1.83; Ru 0.00 0.00 -4.01"}, "saddle of the hop": {"energy_over_the_lowest_site_eV": 0.136, "place": "an fcc hollow (above no atom of the second layer)", "nearest_neighbours_A": "3 Mo at 2.50", "height_over_the_clean_slab's_outermost_atom_A": 1.92, "most_displaced_atom_of_the_slab": "Mo, by 0.05 Å", "adatom's_Bader_charge_e": -0.11, "adatom's_Hirshfeld_moment_muB": 2.19, "cell's_moment_muB": 2.17, "change_in_the_work_function_eV": -0.39, "adatom's_rough_share_of_the_motion_along_the_path": 0.67, "atoms_around_the_adatom_A": "Co 0.00 0.00 0.00; Mo -1.38 0.80 -1.93; Mo 0.02 -1.61 -1.92; Mo 1.40 0.79 -1.92; Mo -2.66 -1.55 -1.89; Mo 0.02 3.08 -1.89; Mo 2.69 -1.55 -1.89"}}, "clean_surface": {"work_function_eV": {"r²SCAN+rVV10": 5.16, "PBEsol": 5.09, "RPBE": 4.75}, "top_layer's_d_band_centre_from_the_Fermi_level_eV": {"r²SCAN+rVV10": {"Mo": -0.0}}}, "free_atom": {"moment_muB": {"r²SCAN+rVV10": 3.0, "PBEsol": 3.0, "RPBE": 3.0}}, "notes_on_the_results": {"doubts": ["The methods give the adatom unlike spins at its lowest site, with 2.0 μB in r²SCAN+rVV10, 0.8 μB in PBEsol and 1.5 μB in RPBE."]}, "run_times": ["r²SCAN+rVV10 relaxation of a bulk metal in the DFT code (2 atoms): 12 s on 8 vCPUs (AMD EPYC).", "r²SCAN+rVV10 relaxation of a clean slab (64 atoms): 335 s on 16 vCPUs (AMD EPYC).", "search for sites and paths on the learned potential PET-OMat-S v1.0.0 (65 atoms): 126 s on 8 vCPUs (Intel Xeon).", "r²SCAN+rVV10 single points that steer the search in the DFT code, 2 runs (65 atoms): 230 to 357 s each on 16 vCPUs (Intel Xeon, Intel Xeon 6975P-C).", "search for sites and paths on the learned potential PET-OMat-S v1.0.0, corrected to the DFT points so far, 3 runs (65 atoms): 100 to 133 s each on 8 vCPUs (AMD EPYC).", "r²SCAN+rVV10 points that settle a minimum, and its search for lower states, in the DFT code (65 atoms): 496 s on 16 vCPUs (AMD EPYC).", "r²SCAN+rVV10 points that settle a saddle, and its search for lower states, in the DFT code, 2 runs (65 atoms): 845 to 1,972 s each on 16 vCPUs (AMD EPYC, Intel Xeon Platinum 8488C).", "r²SCAN+rVV10 single point of a clean slab, with the search for lower states, in the DFT code (64 atoms): 578 s on 16 vCPUs (Intel Xeon).", "r²SCAN+rVV10 states of a free atom in the DFT code (1 atoms): 152 s on 8 vCPUs (AMD EPYC).", "r²SCAN+rVV10 single points for the adatom's vibrations in the DFT code, 2 runs (65 atoms): 1,225 to 1,599 s each on 16 vCPUs (Intel Xeon, Intel Xeon 6975P-C).", "PBEsol relaxation of a bulk metal in the DFT code (2 atoms): 8 s on 8 vCPUs (AMD EPYC).", "PBEsol relaxation of a clean slab, 2 runs (64 atoms): 15 to 205 s each on 16 vCPUs (AMD EPYC).", "PBEsol single point of a clean slab, with the search for lower states, in the DFT code (64 atoms): 226 s on 16 vCPUs (AMD EPYC).", "PBEsol states of a free atom in the DFT code (1 atoms): 26 s on 8 vCPUs (AMD EPYC).", "PBEsol points that settle a minimum, and its search for lower states, in the DFT code (65 atoms): 475 s on 16 vCPUs (Intel Xeon 6975P-C).", "PBEsol points that settle a saddle, and its search for lower states, in the DFT code (65 atoms): 535 s on 16 vCPUs (Intel Xeon).", "RPBE relaxation of a bulk metal in the DFT code (2 atoms): 8 s on 8 vCPUs (AMD EPYC).", "RPBE relaxation of a clean slab, 2 runs (64 atoms): 20 to 212 s each on 16 vCPUs (AMD EPYC).", "RPBE single point of a clean slab, with the search for lower states, in the DFT code (64 atoms): 190 s on 16 vCPUs (AMD EPYC).", "RPBE states of a free atom in the DFT code (1 atoms): 30 s on 8 vCPUs (AMD EPYC).", "RPBE points that settle a minimum, and its search for lower states, in the DFT code (65 atoms): 401 s on 16 vCPUs (Intel Xeon).", "RPBE points that settle a saddle, and its search for lower states, in the DFT code (65 atoms): 462 s on 16 vCPUs (Intel Xeon)."]}